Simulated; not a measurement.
{"formula": "Ag2ZnSnS4", "space_group": "I-4", "property": "point defect", "of": {"defect": "Sb on Sn's site"}, "method": {"name": "HSE06 supercell at one k-point, with the atoms held where r²SCAN left them after a search in PBEsol, and corrected for its size", "program": "VASP 6.6.1, with our DFT code for the band gap and the permittivities, and pydefect 0.10.1 for the correction"}, "notes": ["Charges from +1 to −1 were calculated, in a supercell of 48 atoms whose images lie 10.7 Å apart. There, at one mean-value k-point, away from Γ, VASP relaxed eleven defect structures with PBEsol, and then, with r²SCAN, the best at each charge that the defect held. A relaxation stops, often at its first step in the second functional, once it is predicted to gain under 4 meV more in the first or 8 meV in the second, and that gain is counted. One that runs out of steps may have up to 50 meV left. The size correction (after Kumagai and Oba) uses a static permittivity of 9.5 to 9.9 by axis.", "VASP then ran HSE06 on three of the defect's structures and on the perfect cell, with the atoms held. Those are the states that were stable in r²SCAN or might become so, and the hybrid hasn't tested any other charge. The valence-band top is the perfect cell's highest level, moved by r²SCAN's step from its k-point to the true top, and the gap of 1.6 eV is HSE06's by our DFT code. These values leave out spin–orbit coupling, which hardly changes the ground state's gap.", "Only the nearest neighbours are listed, so longer bonds may be left out.", "The remaining notes are on the crystal's structure and ground state.", "r²SCAN puts Cu's and Ag's filled d levels too high, so such a compound's gap is typically 0.6 to 1.1 eV too narrow, and can close."], "caution": "Some of these results are doubtful; see the notes after them.", "structure": {"cell": {"a": 5.818, "c": 10.861}, "sites": [["Ag", "2a", 0, 0, 0], ["Ag", "2c", 0, 0.5, 0.25], ["Zn", "2b", 0, 0, 0.5], ["Sn", "2d", 0, 0.5, 0.75], ["S", "8g", 0.2238, 0.2448, 0.6213]], "relaxed_in": "r²SCAN", "starting_structure": "a calculated one from the Alexandria database"}, "values": {"host_band_gap_eV": 1.63, "stable_charges": [1, 0, -1], "transition_levels": [{"charges": "+1/0", "above_valence_band_eV": 1.19, "below_conduction_band_eV": 0.44}, {"charges": "0/-1", "above_valence_band_eV": 1.58, "below_conduction_band_eV": 0.05}]}, "ground_state": {"method": "r²SCAN", "program": "our DFT code", "energy_above_hull_meV_per_atom": 0, "magnetic_order": "none"}, "notes_on_the_results": {"notes": ["As the Fermi level rises through the gap, the defect's charge goes from +1 to 0, then −1. (+1/0) lies 1.19 eV above the valence-band top and 0.44 eV below the conduction-band bottom. (0/−1) lies 1.58 eV above the valence-band top and 0.05 eV below the conduction-band bottom.", "Counting from the valence-band top, the study from r²SCAN's energies, in the same gap, has (+1/0) at 1.02 eV; (0/−1) at 1.46 eV.", "At a charge of +1, it has 4 S at 2.40 Å, where Sn had 4 S at 2.42 Å. At a charge of 0, with one unpaired electron and 86% of the atoms' spin on four S and one Sb, it has 4 S at 2.51 Å, where Sn had 4 S at 2.42 Å. At a charge of −1, it has 4 S at 2.60 to 2.67 Å, where Sn had 4 S at 2.42 Å.", "The level (0/−1) lies so near the conduction-band bottom that the charge −1 may not be stable."], "on_the_method": {"known_error": "Twenty donors' levels were 0.13 eV from measured ones on average, but the eight deeper than 0.1 eV were 0.3 off and the worst 1.2."}}, "run_times": {"this_property": ["Our DFT code, r²SCAN single point (8 atoms, 4×4×4 k-mesh): 9 s on 4 vCPUs (AMD EPYC).", "Our DFT code, HSE06 single point with band energies (8 atoms, 75 k-points, bands at 1 k-point): 49 s on 16 vCPUs (AMD EPYC).", "Our DFT code, r²SCAN single point with band energies (8 atoms, 5×5×5 k-mesh, bands at 4 k-points): 9 s on 4 vCPUs (AMD EPYC).", "Our DFT code, r²SCAN DFPT Γ-point phonons, permittivity and Born charges with their ground state (8 atoms, 128 k-points, 432-point k-mesh for the density and further k-points of its own for the field's response): 92 s on 16 vCPUs (AMD EPYC).", "pydefect, finite-size charge corrections, 16 runs: 2 to 4 s each on 4 vCPUs, summing to 40 s.", "Its runs, timed or not, include those on the perfect crystal, and the semilocal search for the defect's structures."]}}